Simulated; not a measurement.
{"formula": "Ba2Sr2Bi2Se", "space_group": "I4/mmm", "property": "large polarons", "method": {"name": "r²SCAN+rVV10, by Fröhlich's model and Feynman's solution of it, from the band masses, the Born charges and the vibrations at Γ, with the response to a field in r²SCAN", "program": "dft", "known_error": "In our tests on six simple semiconductors and halides, the electrons' coupling lay within 20% of the value that follows from measurements in five (listed by Devreese, arXiv:cond-mat/0004497) and was half of it in CuCl (whose measured phonon we took from memory), and holes, edges of d or f bands and compounds of Pb, Bi or Po weren't tested."}, "notes": ["Spin–orbit coupling is left out. Where an edge is made of the levels of Bi or Se, other than s levels, it can change that carrier's mass severalfold, and the other values change with the mass.", "Masses are in electron masses, at the polar phonons' energy from each band edge, and α is the Fröhlich coupling. The model leaves out short-range forces, which can trap a carrier whatever its α.", "Here k is in the reciprocal vectors of the cell that is given.", "The remaining notes are on the crystal's structure and ground state.", "The ground state's two gaps alone don't show whether spin–orbit coupling has inverted the bands.", "Without spin–orbit coupling, the gap in r²SCAN+rVV10 of a compound of Pb, Bi or Po can be far wider than the real one, as it is in PbTe and Bi₂Te₃.", "With spin–orbit coupling a gap in r²SCAN+rVV10 is usually too narrow, unless the bands are inverted, so it needn't be nearer the real one than the gap without."], "caution": "Some of these results are doubtful; see the notes after them.", "values": {"electron_frohlich_coupling": null, "electron_polaron_binding_meV": null, "electron_polaron_mass_m_e": null, "hole_frohlich_coupling": null, "hole_polaron_binding_meV": null, "hole_polaron_mass_m_e": null, "mean_longitudinal_polar_phonon_meV": null}, "structure": {"cell": {"a": 5.645, "c": 18.354}, "sites": [["Ba", "4e", 0, 0, 0.178], ["Sr", "4c", 0, 0.5, 0], ["Bi", "4e", 0, 0, 0.3706], ["Se", "2a", 0, 0, 0]], "relaxed_in": "r²SCAN+rVV10", "starting_structure": "a calculated one from the Alexandria database"}, "ground_state": {"method": "r²SCAN+rVV10", "program": "dft", "energy_above_hull_meV_per_atom": 89, "magnetic_order": "none"}, "notes_on_the_results": {"notes": ["A polar vibration is so soft that the coupling depends on small errors in the forces. The lowest polar one lies at 10 cm⁻¹, and its kinetic energy is 68% Ba and 27% Bi. Adding (2.5 meV)² to the square of each vibration's energy changes the coupling by more than our limit of 8%.", "ε∞ is 9.27 and ε₀ is too large to be sure of, and 1/ε∞ − 1/ε₀, as a mean over directions, is 0.100. The longitudinal polar modes that screen most lie between 3 and 16 meV. One mean stands for them only roughly. Of all this, only ε∞ counts as a value.", "Electrons, at the zone-boundary point k = (0, 0, 1): the conductivity mass is 0.27, and α uses ⟨√m⟩² = 0.30. Summed over the polar modes, α is 2.34, and with a mean phonon of 8 meV the length √(ħ/2mω) is 39.0 Å. The polaron is bound by 20.0 meV, and its mass is 0.46. With the band's anisotropy, the coupling is taken to add to the polaron's mass as α = 2.69 would in a round band. By direction and band, the masses run from about 0.20 to 0.97 or more, so one mass stands for them only roughly. None of these numbers for the electrons counts as a value, since they rest on that soft vibration.", "Holes, at a point near k = (0.06, 0.05, 0): the conductivity mass is 0.48, and α uses ⟨√m⟩² = 0.75. Summed over the polar modes, α is 3.61, and with a mean phonon of 9 meV the length √(ħ/2mω) is 24.4 Å. The polaron is bound by 32.7 meV, and its mass is 3.2. With the band's anisotropy, the coupling is taken to add to the polaron's mass as α = 5.97 would in a round band. By direction and band, the masses run from about 0.17 to 4.4 or more, so one mass stands for them only roughly. The polaron's mass is unsure, since at so strong a coupling it rises steeply with any error in α, and the carrier may trap itself. None of these numbers for the holes counts as a value, since they rest on that soft vibration.", "The lowest vibration at Γ, at 10 cm⁻¹, is too near zero to tell whether the crystal would distort.", "With so narrow a calculated gap, ε∞ and a light band's mass can be far off, and the polarons' values with them."]}, "run_times": {"this_property": ["r²SCAN+rVV10 finite-difference Γ-point phonons with their ground state, 2 runs (7 atoms): 51 s (72 k-points) and 3.7 min (392 k-points) on 16 vCPUs (Intel Xeon).", "r²SCAN DFPT permittivity and Born charges with their ground state (7 atoms, 72 k-points, further k-points of its own for the field's response): 41 s on 16 vCPUs (Intel Xeon).", "r²SCAN+rVV10 single point with band energies, 2 runs (7 atoms, 72 k-points): 9 s (bands at 1 k-point) and 33 s (bands at 49 k-points) on 4 vCPUs (Intel Xeon).", "r²SCAN+rVV10 single point with band energies (7 atoms, 72 k-points, bands at 197 k-points): 17 s on 16 vCPUs (Intel Xeon).", "Together these used 91 vCPU-minutes."]}}